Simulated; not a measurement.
{"formula": "CsKCoBr4", "space_group": "P2_1/m", "property": "band gap", "method": {"name": "HSE06, without phonons or spin–orbit coupling", "program": "dft", "known_error": "In our tests on 44 magnetic insulators of 3d metals, HSE06 missed the measured gap, mostly an edge of absorption, by 0.7 eV on average, and was usually too wide."}, "notes": ["Whether the gap is direct is judged in the zone of the magnetic cell, which is twice as large as the crystal's primitive cell and folds its bands.", "Excitations within a partly filled d shell can absorb light far below this gap.", "The remaining notes are on the crystal's structure and ground state.", "r²SCAN+U+rVV10 can choose the wrong magnetic order, or give one to a crystal that really has none."], "structure": {"cell": {"a": 6.683, "b": 7.49, "c": 10.308, "beta": 112.81}, "sites": [["Cs", "2e", 0.1805, 0.25, 0.4088], ["K", "2e", 0.3037, 0.25, 0.9668], ["Co", "2e", 0.6746, 0.25, 0.7904], ["Br", "2e", 0.8719, 0.25, 0.0427], ["Br", "2e", 0.8909, 0.25, 0.6518], ["Br", "4f", 0.4463, -0.01, 0.7376]], "relaxed_in": "r²SCAN+U+rVV10 (U = 2.3 eV on Co)", "starting_structure": "a calculated one from the Alexandria database"}, "values": {"band_gap_eV": 4.19, "gap_type": "indirect, but nearly direct", "least_direct_gap_eV": 4.2, "sizes_of_the_largest_moments_within_atomic_spheres_μB": {"Co": 2.59}}, "ground_state": {"method": "r²SCAN+U+rVV10", "program": "dft", "energy_above_hull_meV_per_atom": 1, "band_gap_eV": 3.24, "magnetic_order": "antiferromagnetic"}, "run_times": {"this_property": ["HSE06 single point with band energies (28 atoms, 9 k-points, bands at 8 k-points, spin-polarised): 86 s on 32 vCPUs (Intel Xeon)."]}}